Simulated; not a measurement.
{"formula": "Cs2Na2ThO4", "space_group": "C2/m", "property": "elastic stiffness", "method": {"name": "r²SCAN, from the stresses under strains of about 1% with the atoms relaxed, at 0 K", "program": "dft", "known_error": "In our tests of r²SCAN on semiconductors and insulators without moments, the bulk modulus was typically 6% from the measured one (167 crystals), and the shear modulus 4%, mostly too high (57)."}, "notes": ["The constants are the independent ones, in Voigt's notation, with x along a and y in the plane of a and b.", "The first three moduli are a polycrystal's, as Hill's means of Reuss's and Voigt's bounds, and they give the sound speeds and the Debye temperature. The hydrostatic bulk modulus is a single crystal's, in the limit of zero pressure. The minimum conductivity is Cahill's estimate of what vibrations alone would carry in the same solid fully disordered, at high temperature, and isn't the crystal's.", "An elastically stable crystal can still have unstable vibrations.", "The values leave out spin–orbit coupling.", "The remaining notes are on the crystal's structure and ground state.", "The gap in r²SCAN is typically 20 to 30% too narrow, by our tests.", "With spin–orbit coupling a gap in r²SCAN is usually too narrow, so it needn't be nearer the real one than the gap without."], "caution": "Some of these results are doubtful; see the notes after them.", "structure": {"cell": {"a": 13.729, "b": 3.803, "c": 9.569, "beta": 131.4}, "sites": [["Cs", "4i", 0.1627, 0, 0.7604], ["Na", "4i", 0.3474, 0, 0.6216], ["Th", "2a", 0, 0, 0], ["O", "4i", 0.199, 0, 0.2953], ["O", "4i", 0.4409, 0, 0.0847]], "relaxed_in": "r²SCAN", "starting_structure": "a calculated one from the Alexandria database"}, "values": {"bulk_modulus_GPa": 41.3, "shear_modulus_GPa": 20.7, "young_modulus_GPa": 53.1, "poisson_ratio": 0.29, "elastically_stable": true, "elastic_constants_GPa": {"C11": 52.2, "C12": 17.9, "C13": 19.5, "C22": 122, "C23": 25.4, "C33": 99.9, "C44": 30.0, "C55": 9.5, "C66": 13.4, "C15": -4.9, "C25": -2.3, "C35": 6.0, "C46": -0.9}, "density_g_per_cm3": 5.39, "hydrostatic_bulk_modulus_GPa": 38.1, "bulk_modulus_bounds_GPa": [38.1, 44.4], "shear_modulus_bounds_GPa": [16.7, 24.7], "universal_anisotropy_index": 2.6, "bulk_over_shear_modulus": 2.0, "young_moduli_along_x_y_z_GPa": [43.4, 111, 82.6], "linear_compressibilities_along_x_y_z_per_TPa": [16.1, 4.86, 5.26], "longitudinal_sound_speed_km_per_s": 3.57, "transverse_sound_speed_km_per_s": 1.96, "mean_sound_speed_km_per_s": 2.18, "debye_temperature_K": 236, "minimum_lattice_thermal_conductivity_W_per_m_K": 0.55}, "ground_state": {"method": "r²SCAN", "program": "dft", "energy_above_hull_meV_per_atom": 0, "magnetic_order": "none"}, "notes_on_the_results": {"notes": ["The crystal is so anisotropic that its polycrystal's shear modulus, and what follows from that, is only a rough guide."]}, "run_times": {"this_property": ["r²SCAN relaxation in a fixed cell for the elastic constants, 9 runs (9 atoms, 120 k-points): from 6 s (1 step) to 24 s (4 steps) on 16 vCPUs, summing to 1.9 min."]}}